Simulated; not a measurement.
{"formula": "Y3IrAl3Sn2", "space_group": "P-62m", "property": "Mössbauer parameters", "of": {"nucleus": "193Ir"}, "method": {"name": "r²SCAN", "program": "dft", "known_error": "These runs use's own PAW data, which differ from the ground state's."}, "notes": ["Spin–orbit coupling is left out, which can move the gradients at and beside Ir and Sn. In our tests it moved some heavy elements' by next to nothing, and Bi's in Bi₂Se₃ by over half."], "values": {"sites": {"Ir": {"isomer_shift_mm_per_s": 0.77, "quadrupole_splitting_mm_per_s": 0.15, "Vzz_1e21_V_per_m2": 0.95, "asymmetry": 0, "Vzz_axis": "along c"}}}, "structure": {"cell": {"a": 7.243, "c": 4.321}, "sites": [["Y", "3f", 0.3962, 0, 0], ["Ir", "1a", 0, 0, 0], ["Al", "3g", 0.7823, 0, 0.5], ["Sn", "2d", "1/3", "2/3", 0.5]], "relaxed_in": "r²SCAN", "starting_structure": "a calculated one from the Open Quantum Materials Database"}, "ground_state": {"method": "r²SCAN", "program": "dft", "energy_above_hull_meV_per_atom": 50, "magnetic_order": "none"}, "notes_on_the_results": {"notes": ["The parameters are for atoms at rest. Velocities are for the γ ray of 73 keV. The splitting has the sign of eQVzz, for the ground level's tabulated quadrupole moment Q of +751 mb (Stone, IAEA, INDC(NDS)-0833, 2021).", "At Ir, a coarser mesh of k-points changes the quadrupole splitting by 0.01 mm/s.", "By Löwdin's projections in the DFT code, Ir's d orbitals hold 8.08 electrons, and dxy + dx²−y² − (dxz + dyz)/2 − dz² is +0.16, with z along the axis of Vzz. These counts move charge from anions to cations, so they compare only between sites with like neighbours, and to about 0.03 electron. A positive imbalance makes Vzz more positive, but uneven p orbitals, which aren't counted, often outweigh it.", "The isomer shift is against Ir metal, from the density at the nucleus by a straight line that is fitted to the measured shifts of 7 sites. So few sites make the known error itself unsure, and five of them are complex ions, which we calculated in salts of our own choice."]}, "run_times": {"this_property": ["r²SCAN single point with electric field gradients (9 atoms, 2,736 k-points): 74 s on 4 vCPUs (Intel Xeon).", "r²SCAN single point with electric field gradients on a coarser k-mesh as a check (9 atoms, 1,215 k-points): 66 s on 4 vCPUs (Intel Xeon).", "r²SCAN single point (9 atoms, 588 k-points): 20 s on 4 vCPUs (AMD EPYC).", "Together these used 11 vCPU-minutes."]}}